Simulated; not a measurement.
{"formula": "FeNi5", "space_group": "Amm2", "property": "electric field gradients and quadrupole couplings", "method": {"name": "r²SCAN", "program": "our DFT code", "known_error": "In our tests on 74 crystals, none a known magnet or with a U, 83 quadrupole couplings lay typically 10% from the measured ones, but small ones can be far off, and in four salts with nearly degenerate d orbitals Fe's Mössbauer splittings were mostly 1.6 to 3 times too large."}, "notes": ["The gradients are for atoms at rest. Vzz is the tensor's principal value of largest size. A coupling is the size of eQVzz/h, for the isotope's tabulated quadrupole moment Q (Stone, IAEA, INDC(NDS)-0833, 2021). A site's number counts its element's sites in the structure's order.", "The gradients are those of the magnetic state, whose order, uneven filling of the orbitals or slight distortion can give a site a gradient or an asymmetry that the structure's symmetry forbids. Where it makes a site's atoms differ, the largest is given. An NQR line leaves out the hyperfine field of that order, which would split it.", "The remaining notes are on the crystal's structure and ground state.", "r²SCAN puts the magnetic metals Cr, Fe and Co too low in energy beside many of their compounds, so one that has been made can seem unstable, most of all where that element is among its competing phases.", "r²SCAN can give a metal moments that are too large, or that the real one lacks, and can choose the wrong order."], "caution": "Some of these results are doubtful; see the notes after them.", "values": {"sites": {"Fe": {"Vzz_1e21_V_per_m2": -2.36, "asymmetry": 0.2}, "Ni1": {"Vzz_1e21_V_per_m2": -0.67, "asymmetry": 0.19, "Vzz_axis": "along c", "isotope": "61Ni", "quadrupole_coupling_size_MHz": 2.61, "highest_NQR_line_MHz": 1.31}, "Ni2": {"Vzz_1e21_V_per_m2": 0.92, "asymmetry": 0.79, "Vzz_axis": "along a", "isotope": "61Ni", "quadrupole_coupling_size_MHz": 3.59, "highest_NQR_line_MHz": 1.97}, "Ni3": {"Vzz_1e21_V_per_m2": 0.61, "asymmetry": 0.25, "Vzz_axis": "along c", "isotope": "61Ni", "quadrupole_coupling_size_MHz": 2.4, "highest_NQR_line_MHz": 1.21}, "Ni4": {"Vzz_1e21_V_per_m2": 1.49, "asymmetry": 0.84, "Vzz_axis": "along b (towards a neighbouring Ni)", "isotope": "61Ni", "quadrupole_coupling_size_MHz": 5.85, "highest_NQR_line_MHz": 3.25}, "Ni5": {"Vzz_1e21_V_per_m2": -0.27, "asymmetry": 0.7, "Vzz_axis": "along a", "isotope": "61Ni", "quadrupole_coupling_size_MHz": 1.04, "highest_NQR_line_MHz": 0.563}}}, "structure": {"cell": {"a": 4.032, "b": 2.483, "c": 12.86}, "sites": [["Fe", "2a", 0, 0, 0], ["Ni", "2a", 0, 0, 0.3319], ["Ni", "2a", 0, 0, 0.6662], ["Ni", "2b", 0.5, 0, 0.1122], ["Ni", "2b", 0.5, 0, 0.4424], ["Ni", "2b", 0.5, 0, 0.7779]], "relaxed_in": "r²SCAN", "starting_structure": "a calculated one from the Alexandria database"}, "ground_state": {"method": "r²SCAN", "program": "our DFT code", "energy_above_hull_meV_per_atom": 63, "magnetic_order": "ferromagnetic"}, "notes_on_the_results": {"notes": ["At Ni1, a coarser mesh of k-points changes the gradient by 8%.", "At Ni3, a coarser mesh of k-points changes the gradient by 6%.", "At Ni5, a coarser mesh of k-points changes the gradient by 14%.", "By Löwdin's projections, Ni1's d orbitals hold 8.82 electrons, and dxy + dx²−y² − (dxz + dyz)/2 − dz² is −0.03, with z along the axis of Vzz; Ni2's d orbitals hold 8.82 electrons, and dxy + dx²−y² − (dxz + dyz)/2 − dz² is +0.04, with z along the axis of Vzz; Ni4's d orbitals hold 8.82 electrons, and dxy + dx²−y² − (dxz + dyz)/2 − dz² is +0.04, with z along the axis of Vzz. These counts move charge from anions to cations, so they compare only between sites with like neighbours, and to about 0.03 electron. A positive imbalance makes Vzz more positive, but uneven p orbitals, which aren't counted, often outweigh it.", "The gradient at Ni1, Ni2, Ni3, Ni4 and Ni5 is less sure than the known error says. In our repeats of gradients over 0.3 × 10²¹ V/m² that passed our other checks, our DFT code's and VASP's sizes differed by over a quarter at 17 of 48 sites of Ni and 12 of 44 of Ir, against 4% of all others.", "At Fe, a coarser mesh of k-points may change the gradient by up to a quarter, or by 0.04 × 10²¹ V/m² where it is small.", "Where the asymmetry is near 1, Vzz's sign and axis say little.", "The remaining notes are on the crystal's structure and ground state.", "Another structure of this formula, one from Alexandria in space group Cmmm, lies 60 meV per atom below the crystal."]}, "run_times": {"this_property": ["Our DFT code, r²SCAN single point with electric field gradients, 2 runs (6 atoms, spin-polarised): 1.7 min (2,750 k-points) and 2.9 min (6,500 k-points) on 16 vCPUs (AMD EPYC).", "Our DFT code, r²SCAN single point (6 atoms, 1,280 k-points, spin-polarised): 2.8 min on 4 vCPUs (AMD EPYC).", "Together these used 84 vCPU-minutes."]}}